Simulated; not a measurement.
{"property": "migration barrier of a dopant or an impurity", "host": "Ge", "host_structure": "diamond-cubic", "guest": "P", "defect": "interstitial P", "charge": 1, "unpaired_electrons": 0, "choice_of_charge": "A rough first look in r²SCAN tried the charges +3, +1, 0 and −1, and set aside +3, for which it had no lowest form that held its carriers. This one was taken as the lowest of the rest over part of the gap. It needn't be the stable one at a given Fermi level.", "definition": "The highest point of the lowest path that was found on which the guest can travel without end in at least one direction, counted from the defect's lowest form (a form is a relaxed local minimum), at a fixed charge and spin. As for diffusion in equilibrium, the path needn't pass through that form, though a guest that starts there has to get out of it first. The guest may take a host atom's site while that atom stays beside it (within 3.3 Å for the lowest form, unless the path has a lower one, and about 4.7 Å on the way, or 0.3 Å more in the larger cell). It leaves out the energy to form the defect, and any trapping at others.", "method": "Plane-wave PAW DFT in our DFT code, on the host's r²SCAN lattice, with the supercell fixed and all atoms free. Forms were relaxed from many starts and joined by climbing-image elastic bands, in r²SCAN at 420 eV, in 64 sites with 2×2×2 k-points. The search then went on from its low forms and hops in 216 sites with one mean-value k-point. In all it took 111 relaxations and 84 bands in r²SCAN. r²SCAN's barrier is from single points on the deciding structures, at 520 eV with 2×2×2 k-points. HSE06's adds to each of those the change from r²SCAN to HSE06 in the 64-site cell, where both relaxed the forms and the bands. HSE06 had no search of its own. The barrier has no spin polarisation. Single points at 420 eV, with the searches' k-points, then tested the lowest form and the highest saddle against r²SCAN's triplet and, if that lay under 2.5 eV above, against a start with opposite spins. Warnings about magnetism can come from those. A charged cell has a uniform background, and no correction, which would nearly cancel in a barrier. There is no zero-point, thermal, spin–orbit or added dispersion term.", "known_errors": "Against measured barriers of interstitials, r²SCAN missed 13 in covalent semiconductors, mostly silicon, by 0.11 eV on average (at worst 0.75 too low); 5 of H, Li and He in TiO₂, SnO₂ and In₂O₃ by 0.42 eV on average (at worst 1.15 too low); and 10 loosely measured ones, most in nitrides, by 0.43 eV on average (at worst 1.15 too low). HSE06 did about as well. None was of a halogen or in HfO₂, ZrO₂ or Al₂O₃, and a measured barrier can include trapping or be along a harder direction. The search can miss a lower form or path. A second one, with other random starts and twice the effort, moved 3 of 97 barriers by over 0.1 eV. VASP, on the same structures, came within 0.02 eV of 18 r²SCAN barriers of closed-shell defects in hosts with a gap, on average, and 0.11 at worst.", "migration_barrier_eV": {"r2SCAN": 0.38, "HSE06": 0.38}, "r2SCAN_barrier_is_for_travel": "in all three dimensions", "directions": {"about": "These are r²SCAN's as relaxed, and those by extent count from form A. Directions and planes are in the conventional cell, and stand for their equivalents, which together may span more dimensions than one path does. All but the lowest had a lighter search, and so are upper bounds.", "r2SCAN_barriers_by_extent_of_travel_eV": {"in all three dimensions": 0.41}}, "path": {"about": "Structures and energies here are r²SCAN's as relaxed, before the final single points, and energies count from form A. A letter stands for all of a form's copies by symmetry, and a hop may be taken either way. Up to five of the lowest forms are listed, with those on the path. Other atoms than those named may lie well off their sites.", "forms": {"A": {"r2SCAN_energy_eV": 0.0, "is": "P between the sites. Nearest to the guest are 3 Ge at 2.20 to 2.34 Å."}, "B": {"r2SCAN_energy_eV": 0.05, "is": "P between the sites. Nearest to the guest are 3 Ge at 2.20 to 2.36 Å."}, "C": {"r2SCAN_energy_eV": 0.16, "is": "P between the sites. Nearest to the guest are 6 Ge at 2.40 to 2.57 Å."}, "D": {"r2SCAN_energy_eV": 0.34, "is": "P between the sites, with a displaced Ge atom 2.3 Å from it. Nearest to the guest are 4 Ge at 2.34 to 2.49 Å."}, "E": {"r2SCAN_energy_eV": 0.51, "is": "P on a site of Ge, with a displaced Ge atom 2.4 Å from it. Nearest to the guest are 4 Ge at 2.40 to 2.43 Å."}}, "hops": [{"hop": 1, "between": ["B", "B"], "largest_moves": "P by 1.1 Å", "r2SCAN_energies_along_it_eV": [0.05, 0.12, 0.22, 0.12, 0.1]}, {"hop": 2, "between": ["A", "A"], "largest_moves": "Ge by 1.2 Å and P by 1.0 Å", "r2SCAN_energies_along_it_eV": [0.0, 0.08, 0.37, 0.35, 0.41, 0.27, 0.06, 0.0], "is_the_highest": true}], "a_sequence_of_hops_that_repeats": [1, 2], "at_the_highest_saddle": "Nearest to the guest are 3 Ge at 2.30 to 2.46 Å and 1 Ge at 2.77 Å."}, "r2SCAN_as_relaxed_by_sites_in_the_supercell_eV": {"64": 0.36, "216": 0.41, "64, for the larger cell's form and saddle": 0.36}, "structures": {"about": "The cells are the host's r²SCAN ones. The atoms are those within 4.5 Å of the guest, in Å from it, as r²SCAN relaxed them. The saddle needn't lie beside the lowest form.", "space_group": "Fd-3m (227)", "conventional_cell_ang": [[5.675, 0.0, 0.0], [0.0, 5.675, 0.0], [0.0, 0.0, 5.675]], "supercell_ang": [[0.0, -17.025, 0.0], [-17.025, 0.0, 0.0], [0.0, 0.0, -17.025]], "lowest_form": ["P 0.00 0.00 0.00", "Ge -0.51 2.08 -0.53", "Ge -2.11 -0.45 0.91", "Ge 0.92 -0.44 -2.11", "Ge -0.58 -1.72 2.38", "Ge 2.39 -1.72 -0.59", "Ge 0.87 -3.04 0.86", "Ge 1.02 3.06 1.00", "Ge 2.23 1.26 2.22", "Ge 0.83 -0.16 3.67", "Ge 3.68 -0.16 0.82", "Ge -3.50 -1.69 -0.63", "Ge -0.62 -1.68 -3.50", "Ge -2.11 2.85 -2.12", "Ge -2.00 -3.06 -2.01", "Ge -3.36 1.27 2.22", "Ge 2.22 1.28 -3.36"], "highest_saddle": ["P 0.00 0.00 0.00", "Ge 0.10 1.51 -1.73", "Ge -2.04 -0.79 0.77", "Ge 0.97 2.12 0.78", "Ge 1.13 -0.79 -2.40", "Ge -0.55 -2.21 2.11", "Ge 2.44 0.66 2.11", "Ge 2.38 -2.17 -0.79", "Ge 0.90 -0.73 3.45", "Ge 0.89 -3.54 0.61", "Ge 3.79 -0.70 0.58", "Ge -2.06 2.34 -2.42", "Ge -3.35 -2.10 -0.84", "Ge -3.40 0.77 2.05", "Ge -0.58 3.58 2.02", "Ge -0.53 -2.09 -3.68", "Ge 2.25 3.51 -0.92"]}, "warnings_in_any_run_including_those_set_aside": {"cutoff_below_recommended": "The cutoff of 420 eV is below the recommended 500 eV.", "lost_moment": "An atom or the cell lost its initial magnetic moment.", "barrier_in_doubt": "The path is highest at an end point, so it has no barrier, to the accuracy of force_tolerance.", "neb_end_point": "The last end point has a residual force of 0.131 eV/Å, so the barrier from this end point is underestimated."}, "run_times": ["a first look at one charge, with several r²SCAN relaxations side by side, in our DFT code (65 atoms): 788 s on 16 vCPUs (AMD EPYC).", "a stretch of the search, which is many r²SCAN relaxations and elastic bands, in our DFT code, 6 runs (65 atoms): 566 to 6,504 s each on 16 vCPUs (AMD EPYC).", "r²SCAN single point, in our DFT code, 2 runs (65 atoms): 74 to 75 s each on 16 vCPUs (AMD EPYC).", "a stretch of the search, which is many r²SCAN relaxations and elastic bands, in our DFT code, 4 runs (217 atoms): 538 to 7,074 s each on 32 vCPUs (AMD EPYC).", "r²SCAN single point, at the higher cutoff and on the finer mesh, in our DFT code, 6 runs (217 atoms): 471 to 795 s each on 16 vCPUs (AMD EPYC).", "relaxations in r²SCAN and then in HSE06, in our DFT code, 3 runs (65 atoms): 302 to 394 s each on 16 vCPUs (AMD EPYC).", "elastic bands in r²SCAN and then in HSE06, with their ends' relaxations, in our DFT code, 3 runs (65 atoms): 1,619 to 1,966 s each on 16 vCPUs (AMD EPYC).", "HSE06 single point, in our DFT code (65 atoms): 255 s on 16 vCPUs (AMD EPYC).", "r²SCAN single points that test a closed shell against spin-polarised states, in our DFT code (217 atoms): 662 s on 32 vCPUs (AMD EPYC).", "r²SCAN and HSE06 single points that test a closed shell against spin-polarised states, in our DFT code, 2 runs (65 atoms): 1,671 to 1,864 s each on 16 vCPUs (AMD EPYC)."]}